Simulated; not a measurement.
{"property": "capture of carriers at a defect's level", "host": "wurtzite ZnO", "formula": "ZnO", "space_group": "P6_3mc", "defect": "Te on a site of O", "symbol": "Te_O", "level": "(+6/+5)", "method": "Every value is calculated by DFT, and not measured, in our plane-wave PAW DFT code. Each is under its method's name: the screened hybrid HSE06; DD-r²SCAN, which is r²SCAN with a share of 1/ε∞ = 0.229 of unscreened exact exchange; the middle-range hybrid HISS; or plain r²SCAN, whose gap is too narrow. The cell has 140 sites, on r²SCAN's lattice, with one mean-value k-point and smooth cutoffs centred on 510 eV (HSE06 and HISS) and 540 eV (DD-r²SCAN and r²SCAN). Each charge's start came from a search of many sites, shapes and spins in r²SCAN and HSE06. HSE06 relaxed those starts. To find two states that a downhill path joins, one charge's structure is then given the other charge and relaxed. Each method relaxed both states at those spins, and followed each along the line through the minima, with closed shells kept unpolarised. Lower electronic states were searched for at both minima's structures, and not at the other points. The points take a looser SCF tolerance than the default, which moved a test's energy by under 0.2 meV. Where the carrier leaves its orbital on the defect, the difference of the two curves is extended as a straight line. Levels have Kumagai and Oba's correction (Phys. Rev. B 89, 195205), and count from that method's own band edges. The ions beyond the cell are added, as a second vibration that a point charge displaces, to the relaxation energies, Huang–Rhys factors, light, barriers and cross-sections. Cross-sections follow Alkauskas, Yan and Van de Walle (Phys. Rev. B 90, 075202), on each method's anharmonic curves. All take HSE06's electron–phonon coupling with the bands within 26 meV of the edge, uncorrected for the cell's charge, and a point charge's Sommerfeld factor at HSE06's harmonic mean mass. That analysis is by our own code. There is no spin–orbit coupling, dispersion term, vibrational entropy or narrowing of the gap by vibrations.", "lab_check": {"result": "This kind missed most of the marks that were set before it was compared with measurements. Only its levels passed. The figures are HSE06's, mostly for Si, Ge and GaN, and no gate oxide or silicon nitride was checked.", "levels": "Passed in HSE06 and DD-r²SCAN, and missed in the other two. 55 of 57 were found, and missed by 0.13 eV on average (10% of the gap), and by up to 0.67. DD-r²SCAN's missed by 0.13, HISS's by 0.18 and r²SCAN's by 0.28. Differences within a host missed by 0.14 eV, which is 90% of their mean size, though those over 0.2 eV had the right sign in 93% of pairs. The only three in oxides (Ga₂O₃ and ZnO) were all about 0.4 eV too shallow (34 to 71% of their depth). HSE06's gaps of GaN and AlN are 8% too narrow, and the other hybrids' 5 to 16% too wide. Oxides' gaps may be further off.", "relaxation_energies": "Missed. 20 were too large by 0.17 eV on average (53% of the measured mean), as an offset and not a factor, and the other hybrids' were larger still. In GaN about 0.07 eV of that comes from how the measured ones are defined. Changes within a host were good to 28%, and those over 0.1 eV had the right sign in 96% of pairs. Ten phonon energies were 37% too low, largely as they leave out the ions beyond the cell.", "light": "Missed. All 16 energies were too low, by 0.45 eV on average (17%; DD-r²SCAN's missed by 12% and HISS's by 11%) and by up to 1.3 in ZnO, though changes over 0.2 eV within a host all had the right sign. Ten widths in GaN were within 11% on average, but their order was unreliable.", "cross_sections": "Missed badly. 30 of 44 got a value. The 16 that release under three times their relaxation energy were off by a median factor of 10, and by up to 10⁵. The other 14 were off by a median factor of about 6,000, and by up to 10¹⁰ or more, nearly all too low, as were all 7 at attractive centres.", "barriers": "Missed. The cross-sections' own had a value for only 11, which missed by 0.02 eV on average, or as much as their size. Of the 16 classical barriers on the curves, 8 were under 0.1 eV, and the rest were 0.12 to 2.3 eV. So a high barrier or a small cross-section here doesn't show that the real capture is slow."}, "known_error": "A random sample, of 69 levels of 25 defects, was repeated in HSE06 in a cell about twice as large, at one k-point. In gaps over 2 eV the levels moved by 0.3% of the gap on average, the relaxation energies by 1.5% of their mean and the barriers by 5% of theirs. In narrower gaps those were 1.3%, 7% and 27%, the last mostly in a few cases. Cross-sections typically moved under twofold, but at worst by over 10⁵ (in Ge). By the later, fuller set of those repeats, about one in nine distances between the minima, and one in seven Huang–Rhys factors, moved by 10% or more. Searching 26 crossings in all coordinates changed their barriers by about 20% of their mean, and lowered 5 by over 0.1 eV. In a small cell, VASP's HSE06 repeated 172 sums of the two relaxation energies to 0.3% of their mean in the wider gaps, and to 0.5% in the narrower. In one more it ended in another electronic state, and was 55% higher. A barrier that rests on an extended curve is rough. Searching 47 defects again, with three times the random moves, found a state that was over 0.1 eV lower at 5 of their 154 stable charges (3%), all in oxides.", "definitions": "Q is the mass-weighted distance along the straight line from the higher charge's minimum (x = 0) to the lower's (x = 1). A charge's relaxation energy is its energy at the other's structure above its own minimum. Its phonon energy is from the cell's curvature along Q about that minimum, and its Huang–Rhys factor counts the phonons in its relaxation. A barrier on the curves is the least classical energy at which the two states meet, with the carrier at its band's edge. Tunnelling or a crossing off the line can make a real activation energy far lower, and a repulsive centre's field adds to it. Marcus's is (released − λ)²/4λ, for the mean relaxation energy λ, where the two are within twofold. A capture is inverted if it releases more than the final charge's relaxation energy. Light's energies are vertical ones, between the level and that band's edge. They're given where they lie in the gap and both charges keep the carrier on the defect, and don't show that it glows. A width is at half height, for a Gaussian. It takes one vibration along the line for all those in the cell, and so is narrower than they would give wherever soft and stiff ones both take part. A cross-section is for direct capture by many phonons alone, into one final structure, and is the coefficient over √(3kT/m), with the density-of-states mass. It leaves out capture through excited or hydrogen-like states, other vibrations, Auger capture and light, so a real one can be far larger. The carrier is taken to be in its band, though many oxides trap holes by themselves. A host's atom between the sites, with an empty site beside it, has sometimes just swung aside by about 1 Å, with its bonds whole. A small v is a vacancy.", "notes_with_values_in_HSE06_unless_they_name_another_method": ["Some of these results are doubtful; see the notes after them."], "band_gap_eV": {"HSE06": 2.54, "DD-r²SCAN": 3.35, "HISS": 3.46, "r²SCAN": 1.26}, "level_above_valence_band_eV": {"HSE06": 1.16, "DD-r²SCAN": 1.55, "HISS": 1.78, "r²SCAN": 0.13}, "distance_between_the_minima_u½Å": {"HSE06": 14.8, "DD-r²SCAN": 14.6, "HISS": 14.2, "r²SCAN": 15.71}, "longest_move_of_an_atom_Å": {"HSE06": 1.02, "DD-r²SCAN": 1.0, "HISS": 0.97, "r²SCAN": 1.14}, "part_of_each_relaxation_energy_from_ions_beyond_the_cell_eV": 0.21, "states": [{"charge": 6, "net_spin_μB": 0, "structure_in_HSE06": "One Zn lies between the sites, with 3 O at 1.85 to 1.92 Å, 3 Zn at 2.58 to 2.61 Å and 1 Te at 3.03 Å. One Te lies 0.65 Å from a 4-fold site of Zn, with 4 O at 1.90 to 2.11 Å and 1 Zn at 3.03 Å. A 4-fold site of O is empty, 4.21 Å from the Zn and 1.51 Å from the Te. Those two atoms are 3.03 Å apart. Of the host's other atoms, these have drawn together: Zn–O from 3.23 to 2.24 Å. Of the host's other atoms, these have drawn apart: O–Zn from 1.98 to 3.14 Å, Zn–O from 1.97 to 3.02 Å and O–Zn from 1.97 to 3.01 Å.", "relaxation_is_a_rough_one_from_an_extended_curve_in": "r²SCAN", "relaxation_energy_eV": {"HSE06": 2.28, "DD-r²SCAN": 2.45, "HISS": 2.67, "r²SCAN": 1.94}, "phonon_energy_meV": {"HSE06": 18, "DD-r²SCAN": 19, "HISS": 20, "r²SCAN": 18}, "Huang_Rhys_factor": {"HSE06": 120.0, "DD-r²SCAN": 120.0, "HISS": 130.0, "r²SCAN": 100.0}}, {"charge": 5, "net_spin_μB": 1, "structure_in_HSE06": "One Zn lies between the sites, with 6 O at 2.02 to 2.27 Å, 4 Zn at 2.53 to 2.74 Å and 1 Te at 2.80 Å. One Te lies 0.86 Å from a 4-fold site of Zn, with 3 O at 1.90 to 2.47 Å and 2 Zn at 2.80 to 3.00 Å. A 4-fold site of O is empty, 3.92 Å from the Zn and 1.16 Å from the Te. Those two atoms are 2.80 Å apart. Of the host's other atoms, these have drawn apart: Zn–O from 1.97 to 2.88 Å and Zn–O from 1.97 to 2.89 Å.", "relaxation_is_a_rough_one_from_an_extended_curve_in": "HSE06, DD-r²SCAN, HISS and r²SCAN", "relaxation_energy_eV": {"HSE06": 2.31, "DD-r²SCAN": 2.56, "HISS": 2.37, "r²SCAN": 2.11}, "phonon_energy_meV": {"HSE06": 20, "DD-r²SCAN": 20, "HISS": 20, "r²SCAN": 19}, "Huang_Rhys_factor": {"HSE06": 110.0, "DD-r²SCAN": 120.0, "HISS": 110.0, "r²SCAN": 100.0}}], "electron_capture": {"reaction": "Te_O(+6) + e⁻ → Te_O(+5)", "centre": "attractive", "energy_released_eV": {"HSE06": 1.39, "DD-r²SCAN": 1.8, "HISS": 1.68, "r²SCAN": 1.13}, "barrier_rests_on_an_extended_curve_in": "HSE06, DD-r²SCAN, HISS and r²SCAN", "barrier_on_the_curves_eV": {"DD-r²SCAN": "0.0 to 0.2, by where the extension begins"}, "Marcus's_barrier_eV": {"HSE06": 0.09, "DD-r²SCAN": 0.05, "HISS": 0.07, "r²SCAN": 0.1}, "doubts_on_the_cross_section": "The coupling along the line is very weak, as it is where symmetry forbids it, so other vibrations, or a band just past the edge, may carry the capture. An attractive centre often captures much faster through its hydrogen-like states.", "direct_multiphonon_cross_section_at_300_K_cm²": {"HSE06": 2.5e-18, "HISS": 1.2e-16, "r²SCAN": 8.6e-20}, "its_range_among_the_hybrids_in_decades": 1.7, "in_HSE06": {"coupling_eV_per_u½Å": 0.0013, "coupling_taken_at": "Te_O(+5)", "Sommerfeld_factor_at_300_K": 53.0, "coefficient_at_300_K_cm³_per_s": 5.8e-11, "cross_section_cm²": {"150 K": 3.2e-21, "450 K": 2.4e-17}, "its_activation_energy_near_300_K_eV": 0.18}}, "hole_capture": {"reaction": "Te_O(+5) + h⁺ → Te_O(+6)", "centre": "repulsive", "energy_released_eV": {"HSE06": 1.16, "DD-r²SCAN": 1.55, "HISS": 1.78, "r²SCAN": 0.13}, "barrier_rests_on_an_extended_curve_in": "r²SCAN", "Marcus's_barrier_eV": {"HSE06": 0.14, "DD-r²SCAN": 0.09, "HISS": 0.05, "r²SCAN": 0.44}, "doubts_on_the_cross_section": "The coupling along the line is very weak, as it is where symmetry forbids it, so other vibrations, or a band just past the edge, may carry the capture. In DD-r²SCAN and HISS the curves cross close to the minimum at which the coupling was taken, where a coupling that is linear in the move vanishes, so the cross-section may be off tenfold or more, mostly by being too small. A point charge overstates the repulsion of so heavy or weakly screened a carrier.", "direct_multiphonon_cross_section_at_300_K_cm²": {"HSE06": "under 1e-24", "DD-r²SCAN": "under 1e-24", "HISS": "under 1e-24", "r²SCAN": "under 1e-24"}, "in_HSE06": {"coupling_eV_per_u½Å": 0.0022, "coupling_taken_at": "Te_O(+5)", "Sommerfeld_factor_at_300_K": 1.6e-11}}, "agreement_between_methods": {"the_level_lies": {"in the gap's lower half": "HSE06, DD-r²SCAN and r²SCAN", "in the gap's upper half": "HISS"}, "the_lower_barrier_on_the_curves_is": {"the electron's": "HSE06, HISS and r²SCAN"}, "the_electron's_capture_is": {"not inverted": "HSE06, DD-r²SCAN, HISS and r²SCAN"}, "the_hole's_capture_is": {"not inverted": "HSE06, DD-r²SCAN, HISS and r²SCAN"}, "range_of_λ_among_the_hybrids_as_percent_of_its_mean": 9}, "atoms_in_HSE06": {"orbital_that_takes_the_carrier": "By Löwdin's projections at x = 0.56 and one k-point, which can make like atoms differ, it has 48% on Te1 (mostly p), 12% on O1 (mostly p) and 10% on O6 (mostly p), and 4% on the half of the atoms that is furthest from the defect.", "bonds_and_near_distances_that_change_most_Å_from_+6_to_+5": ["O6–Zn7 3.143 → 2.066", "Zn4–O1 3.020 → 2.060", "O1–Zn5 3.013 → 2.060", "Zn1–O7 3.189 → 2.254", "O6–Te1 2.109 → 2.929", "Zn6–O3 2.155 → 2.886"], "columns": "atom | place at x = 0, in Å from the defect's middle | move to x = 1, in Å | moments at x = 0 and 1, in μB | Bader charges likewise", "nearest_atoms": ["Zn1 | 0.00 -1.81 1.57 | 0.00 -0.20 -1.00 | 0.00 0.00 | 1.24 1.31", "Te1 | 0.00 0.15 -0.74 | 0.00 0.35 0.07 | 0.00 0.52 | 2.39 1.68", "O1 | 0.00 0.01 1.24 | 0.00 -0.32 0.42 | 0.00 0.15 | -1.25 -1.26", "O2 | 1.47 -1.05 -0.80 | -0.11 0.23 -0.01 | 0.00 0.04 | -1.26 -1.22", "O3 | -1.48 -1.05 -0.80 | 0.12 0.23 0.00 | 0.00 0.04 | -1.26 -1.22", "O4 | 1.53 -2.95 1.76 | -0.02 -0.01 -0.11 | 0.00 0.00 | -1.28 -1.30", "O5 | -1.53 -2.95 1.76 | 0.02 -0.01 -0.11 | 0.00 0.00 | -1.28 -1.30", "O6 | 0.00 -0.14 -2.83 | 0.00 -0.12 -0.67 | 0.00 0.08 | -1.29 -1.28", "Zn2 | 1.98 2.86 -0.04 | 0.04 0.04 0.02 | 0.00 0.01 | 1.26 1.25", "Zn3 | -1.98 2.86 -0.04 | -0.04 0.04 0.02 | 0.00 0.01 | 1.26 1.25", "Zn4 | 2.27 -1.33 2.71 | -0.56 0.24 -0.20 | 0.00 0.01 | 1.26 1.31", "Zn5 | -2.26 -1.33 2.71 | 0.56 0.24 -0.20 | 0.00 0.01 | 1.26 1.31", "Zn6 | -1.67 -3.13 -0.28 | -0.16 -0.47 0.11 | 0.00 0.00 | 1.32 1.27", "O7 | 0.00 -3.91 -0.83 | 0.00 0.09 0.06 | 0.00 0.00 | -1.28 -1.28", "Zn7 | 0.00 -0.26 -5.97 | 0.00 -0.01 0.40 | 0.00 0.01 | 1.28 1.31"]}, "curves_in_HSE06": {"columns": "x | Q in u½Å | the cell's energy in eV above its own minimum, of Te_O(+6) | of Te_O(+5). Brackets mark a point that the curve leaves out, as one charge's electrons are changing their state there or before it, and a dash one that wasn't obtained.", "points": ["-0.44 | -6.46 | 2.639 | (2.982)", "-0.34 | -5.00 | 1.434 | (1.783)", "-0.24 | -3.50 | 0.632 | (0.987)", "-0.14 | -2.11 | 0.208 | (0.566)", "0.00 | 0.00 | 0.000 | (0.355)", "0.11 | 1.64 | 0.091 | (0.435)", "0.22 | 3.29 | 0.311 | (0.628)", "0.33 | 4.93 | 0.588 | (0.849)", "0.44 | 6.58 | 0.868 | (0.993)", "0.56 | 8.22 | 1.121 | 0.846", "0.67 | 9.87 | 1.341 | 0.582", "0.78 | 11.51 | 1.546 | 0.311", "0.89 | 13.16 | 1.770 | 0.093", "1.00 | 14.80 | 2.071 | 0.000", "1.14 | 16.91 | 2.714 | 0.236", "1.22 | 18.05 | 3.279 | 0.643", "1.30 | 19.32 | (4.210) | 1.455", "1.38 | 20.46 | (5.479) | 2.665"]}, "host_crystal": {"primitive_cell_Å": ["3.2354 0.0000 0.0000", "-1.6177 2.8020 0.0000", "0.0000 0.0000 5.2115"], "supercell_matrix": [[2, 4, -1], [1, -3, -1], [-4, -3, -1]], "nearest_image_Å": 12.4, "means_over_directions_in_r²SCAN": {"optical_permittivity": 4.36, "static_permittivity": 9.08, "mean_longitudinal_optical_phonon_meV": 70}, "masses_of_one_band_and_valley_in_HSE06": {"electron": {"density_of_states": 0.25, "harmonic_mean": 0.25}, "hole": {"density_of_states": 1.7, "harmonic_mean": 0.7}}}, "notes_on_the_results": {"notes_with_values_in_HSE06_unless_they_name_another_method": ["The search for starts, in HSE06 or r²SCAN, met a state well under its own lowest Te_O(+6), at this charge or another, in which the host had rearranged further or another defect had formed. That state wasn't taken as a start.", "In Te_O(+6) an atom has taken another's site.", "Te_O(+5) is never the lowest charge (a negative U), by at least 0.30 eV: +6 and +4 are equal at 0.09 eV from the valence band's edge.", "The search for starts, in HSE06 or r²SCAN, met a state well under its own lowest Te_O(+5), at this charge or another, in which the host had rearranged further or another defect had formed. That state wasn't taken as a start.", "When the search's Te_O(+6), which is 0.77 eV above the lowest, was given an electron, it relaxed to a state 0.47 eV above the lowest Te_O(+5).", "In HSE06, DD-r²SCAN, HISS and r²SCAN the charge correction of Te_O(+6) is large or fits poorly, so the level is less sure.", "In HSE06, DD-r²SCAN, HISS and r²SCAN the charge correction of Te_O(+5) is large or fits poorly, so the level is less sure.", "In HSE06, DD-r²SCAN, HISS and r²SCAN an atom moves by over 0.6 Å, so one straight vibration describes the change only roughly.", "In DD-r²SCAN the carrier changes its orbital on the defect between the minima. The curves keep to one orbital, so barriers beyond that change are less sure."]}, "run_times": ["HSE06 relaxation and search for lower electronic states in our DFT code, 4 runs (140 atoms): 22 to 31 s each on one H100.", "HSE06 in our DFT code: both charges' relaxations, the points of both curves, and the searches for lower electronic states (140 atoms): 229 s on one H100.", "HSE06 relaxation of the perfect supercell, and band edges in the primitive cell, in our DFT code (140 atoms): 13 s on one H200.", "HSE06 electron–phonon couplings with the band edges in our DFT code (140 atoms): 75 s on one H100.", "DD-r²SCAN in our DFT code: both charges' relaxations, the points of both curves, and the searches for lower electronic states (140 atoms): 310 s on one H100.", "DD-r²SCAN relaxation of the perfect supercell, and band edges in the primitive cell, in our DFT code (140 atoms): 17 s on one H200.", "HISS in our DFT code: both charges' relaxations, the points of both curves, and the searches for lower electronic states (140 atoms): 278 s on one H100.", "HISS relaxation of the perfect supercell, and band edges in the primitive cell, in our DFT code (140 atoms): 26 s on one H200.", "r²SCAN in our DFT code: both charges' relaxations, the points of both curves, and the searches for lower electronic states (140 atoms): 1,138 s on 32 vCPUs (AMD EPYC 9755).", "r²SCAN relaxation of the perfect supercell, and band edges in the primitive cell, in our DFT code (140 atoms): 12 s on 32 vCPUs (AMD EPYC)."]}